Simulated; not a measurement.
{"step": "CoCl2* → CoCl* + Cl*", "covered_by": "H*, 18 in the cell, or 15.4 a nm²", "face": "CoSi(100)", "about": "Part of a network of reactions for the thermal atomic layer deposition of CoSi on itself. The slab was cut from the crystal at rev-vdW-DF2's lattice (a = 4.419 Å), and is 7.5 Å thick, with its lowest 50% of atoms held and Co and Si outermost. In rev-vdW-DF2 it had the lowest surface energy, by only 1 to 3%, of 29 endings of 6 low-index faces that aren't polar, each in its smallest cell, at chemical potentials midway between those of the film's equilibria with its two neighbouring solids. In rev-vdW-DF2's tests of this slab with Cl, CO and an adatom, a finer k-mesh than the energies' moved an energy of adsorption by up to 0.008 eV (0.5%), a wider cell (where the site was the same) by 0.005 eV (0.3%), and more held layers by 0.01 eV (0.7%), where the percentages are of those energies' mean size. The clean slab has no moment in rev-vdW-DF2, but r²SCAN+rVV10 has a magnetic state that is 20 meV an atom lower, which isn't used.", "method": "Plane-wave PAW DFT in our DFT code. rev-vdW-DF2 made the structures and vibrations, from starts that learned potentials proposed, and r²SCAN+rVV10, optB88-vdW and RPBE are single points on those structures. optB88-vdW is close kin to rev-vdW-DF2, so their agreement shows little. RPBE has no dispersion, so it binds large fragments too weakly, to the slab and to each other. A star marks what is adsorbed. Energies are electronic, with no zero-point energy unless they say so. PET-MAD ran with D3 dispersion. The slab is Co48Si48, with its lowest 48 atoms held, in a cell of 1.17 nm² by 25 Å, with a dipole correction. Its k-mesh is 2×2 shifted for structures and 3×3 for energies, which are extrapolated from a Gaussian smearing of 0.2 eV. Each energy had a search for lower electronic states. rev-vdW-DF2's also tested for a magnet, and the other methods have spin only where it found one. In a bond or a structure the slab's atoms are marked (s) and the layer's (l), and z is from the slab's highest atom under the layer alone. Atoms count as bonded within 1.22 times the sum of their covalent radii plus 0.1 Å, and hollows of different stacking aren't told apart. Wavenumbers are with the slab held still, so by the reduced mass the stretch of a bond to one of its atoms is too low, by up to about half where that atom is much the lighter. The layer is held still too, so the stretch of a heavy atom's bond to one of its light atoms can be several times too low. The layer's copies are spectators, and whatever the equation names is added to them. Every structure has that same count, which stay whole on the slab but are arranged anew, and its energy is taken against the layer alone, as its own search arranged it, which needn't be the lowest way. What is added can squeeze the spectators into the rest of a small cell, which can cost more than on a wide face at this coverage. Only a metal atom that is added, bare or in a complex, may bond to spectators, and not if one of its ligands is their like. Any other bond to one counts as another species, and so as another step. Whether such a layer would form, or last at a process's temperature, isn't tested here. Each reactant and product is at its lowest found, in a cell of its own with the whole layer. But CoCl2* was sought by landing the free molecule, so a lower form may lie behind a barrier. A path may pass through such a form, and the values still count from the given one.", "the_layer_alone_in_rev-vdW-DF2": {"copies_by_their_bonds": {"H to 1 Co and 1 Si": 16, "H to 1 Co": 2}}, "search": "The learned potential PET-MAD began 18 scans and 40 guesses with the bonds half made, tried tops in 64 further arrangements of the spectators, and refined the lowest. DFT tried 2 of its lowest paths, and a lower one may exist. Moves between sites, of the spectators too, are taken to be faster than the step.", "known_errors": ["Against 15 barriers of small molecules on Ru, Rh, Ir and NiAl, derived from measurements (three are those of functionals that match molecular beams, one of them RPBE), the mean absolute error was 0.41 eV (46% of the mean size) in rev-vdW-DF2, 0.50 (55%) in r²SCAN+rVV10, 0.35 (39%) in optB88-vdW and 0.16 (18%) in RPBE. On average rev-vdW-DF2 put the 7 from the gas 0.56 eV (77%) too low, the 5 splittings on the surface 0.29 eV (31%) too low and the 3 recombinations 0.28 eV (22%) too high. In rev-vdW-DF2, 29 differences between them of over 0.2 eV (0.87 on average) were 58% off, and 86% had the right sign. So rev-vdW-DF2 missed our pass mark (0.2 eV and 25%, with differences under 50% off and 85% right in sign). RPBE met it. Trends between faces are barely tested. No measured case had a halogen, a precursor or a large ligand, or was on Mo or a silicide.", "In all 26 whole reactions that were checked against tabulated enthalpies (of metal halides, carbonyls and RuO₄), all four methods put the way from the gaseous precursor to the film too far uphill, by a mean 1.6 to 1.9 eV a molecule (47% to 57% of the mean size). Their spread doesn't show this error, and how it's shared among the steps is unknown.", "That check is of clean faces. Among spectators only two values were checked, water's binding among O on Ru and CO's barrier to burning among O on Rh (with 0.44 of a layer, against the measured 0.5), and the mean absolute error was 0.18 eV (20% of the mean size) in rev-vdW-DF2, 0.33 (37%) in r²SCAN+rVV10, 0.18 (21%) in optB88-vdW and 0.27 (30%) in RPBE. These are too few for a pass.", "A lower arrangement may exist. A fragment that is no step's reactant has seldom had such a start.", "Of 161 random states and tops on covered faces, a search twice as long from another seed found one lower by over 0.1 eV for 29 (18%), by 1.12 eV at most, and only a higher one for 25. It found one for 1 of the 2 that had none.", "In 14 random cases with no spin in the narrower cells, VASP's r²SCAN+rVV10 gave the saddles' heights over their two ends within 0.008 eV of this program's on average (1.0% of their mean size), and 0.04 eV at worst."], "outcome": "The top is a saddle that was converged on DFT's forces, with a negative curvature along its mode. DFT relaxations from its two sides gave the structures before and after it. Those could stop at 0.05 eV/Å, so either may be a shelf and no true minimum.", "top_above_the_reactants_eV": {"covered": {"rev-vdW-DF2": 0.95, "optB88-vdW": 0.89, "RPBE": 0.63}, "clean": {"rev-vdW-DF2": 0.65, "r²SCAN+rVV10": 0.76, "optB88-vdW": 0.64, "RPBE": 0.5}}, "top_above_the_free_molecule_eV": {"covered": {"rev-vdW-DF2": -1.96, "optB88-vdW": -1.88, "RPBE": -0.87, "range": "1.09 eV, 69% of their mean size (0.08 eV without RPBE)", "signs": "agree"}, "clean": {"rev-vdW-DF2": -3.33, "optB88-vdW": -3.22, "RPBE": -2.11}}, "top_above_the_products_eV": {"covered": {"rev-vdW-DF2": 0.74, "optB88-vdW": 0.62, "RPBE": 0.55}, "clean": {"rev-vdW-DF2": 0.18, "r²SCAN+rVV10": 0.17, "optB88-vdW": 0.18, "RPBE": 0.22}}, "reaction_energy_eV": {"covered": {"rev-vdW-DF2": 0.22, "r²SCAN+rVV10": 0.35, "optB88-vdW": 0.27, "RPBE": 0.08, "range": "0.27 eV, 117% of their mean size (0.13 eV without RPBE)", "signs": "agree"}, "clean": {"rev-vdW-DF2": 0.47, "r²SCAN+rVV10": 0.59, "optB88-vdW": 0.45, "RPBE": 0.29}}, "rise_of_the_top_from_the_clean_face_eV": {"rev-vdW-DF2": 1.37, "optB88-vdW": 1.34, "RPBE": 1.24, "range": "0.13 eV, 10% of their mean size (0.03 eV without RPBE)", "signs": "agree"}, "entrance": "PET-MAD pressed the molecule through the layer onto the slab and lifted it off in several ways, and DFT relaxed only the highest point of the lowest one or two, with the height of its centre held and springs that keep its bonds from stretching far, which can raise it. A point whose layer then moved by over 0.8 Å is passed over, so the easiest way in may be lower. It lay 3.8 Å from the slab, and at -0.69 eV against the free molecule in rev-vdW-DF2. So no clear barrier over the gas was seen, but the potential may hide one further in.", "rates": {"about": "By transition-state theory, at kT/h over the highest in free energy of the top and the two sides, with no tunnelling, diffusion or count of equivalent paths. Where two fragments meet, a constant is per site, and is to be multiplied by both coverages. The adsorbate's atoms vibrate harmonically on a rigid slab, with imaginary modes and those under 50 cm⁻¹ raised to that, which understates the entropy of what is loosely bound. They leave out the layer's own vibrations and the entropy of its arrangements.", "°C": [200, 300, 400], "forward": {"rev-vdW-DF2_zero_point_change_to_the_top_eV": -0.02, "rev-vdW-DF2_prefactor_over_the_top_at_300_°C_per_s": "9.0e+12", "log10_rate_constant_per_s": {"rev-vdW-DF2": [3.0, 4.8, 6.0], "r²SCAN+rVV10": [1.0, 3.1, 4.6], "optB88-vdW": [3.7, 5.3, 6.5], "RPBE": [6.4, 7.6, 8.4], "range": [5.4, 4.5, 3.8], "range_without_RPBE": [2.7, 2.2, 1.9]}}, "backward": {"rev-vdW-DF2_zero_point_change_to_the_top_eV": -0.02, "rev-vdW-DF2_prefactor_over_the_top_at_300_°C_per_s": "8.0e+12", "log10_rate_constant_per_s": {"rev-vdW-DF2": [5.2, 6.6, 7.5], "r²SCAN+rVV10": [4.6, 6.1, 7.1], "optB88-vdW": [6.5, 7.6, 8.4], "RPBE": [7.2, 8.2, 8.9], "range": [2.6, 2.1, 1.8], "range_without_RPBE": [1.9, 1.5, 1.3]}}, "from_the_gas": {"about": "Of an ideal gas that is trapped at every collision, and then either leaves or takes this step, on 15 sites a nm². It assumes a free way to where the path begins, which may be a ready hole in the layer, so the real chance may be orders of magnitude lower.", "collisions_per_site_and_s_at_10_Pa": [7100.0, 6400.0, 5900.0], "log10_chance_per_collision_if_the_way_in_is_free": {"rev-vdW-DF2": [0.0, 0.0, 0.0], "optB88-vdW": [0.0, 0.0, 0.0], "RPBE": [0.0, 0.0, 0.0], "range": [0.0, 0.0, 0.0], "range_without_RPBE": [0.0, 0.0, 0.0]}}}, "in_rev-vdW-DF2": {"apart": {"CoCl2*": "Co to 2 Co and 2 Si; Cl to 1 Co; Co to a spectator's H", "CoCl*": "Co to 3 Co and 2 Si; Co to a spectator's H (×3)", "Cl*": "Cl to 1 Co and 1 Si"}, "along_the_path": {"before": {"eV_against_the_top_on_the_structures_mesh": -0.49, "parting_Co1–Cl3_Å": 2.37, "bonded": "Co to 3 Co and 1 Si; Cl to 1 Si; Co to a spectator's H (×2)"}, "top": {"eV_against_the_top_on_the_structures_mesh": 0.0, "parting_Co1–Cl3_Å": 2.98, "bonded": "Co to 3 Co and 1 Si; Cl to 1 Si; Co to a spectator's H (×2)"}, "after": {"eV_against_the_top_on_the_structures_mesh": -0.04, "parting_Co1–Cl3_Å": 3.31, "bonded": "Co to 3 Co and 1 Si; Cl to 1 Co and 1 Si; Co to a spectator's H (×2)"}}, "at_the_top": {"bonds_to_the_slab_Å": {"Co1–Si(s)": [2.17], "Co1–Co(s)": [2.52, 2.69, 2.7], "Cl3–Si(s)": [2.22]}, "own_bonds_Å": {"Co1–Cl2": 2.11}, "bader_charge_e": -0.7, "bader_charges_e": {"Co1": 0.4, "Cl2": -0.47, "Cl3": -0.63}, "work_function_eV": {"the_layer_alone": 4.63, "with_it": 5.44}, "moment_of_the_cell_μB": 2.69, "wavenumbers_cm-1": "40i 48 55 111 121 194 215 245 395", "to_the_nearest_spectators_Å": ["Co1–H(l) 1.68", "Co1–H(l) 1.69", "Cl3–H(l) 2.48"], "structure_Å": "Co1 0.00 0.00 1.41; Cl2 -0.55 -0.53 3.37; Cl3 2.52 1.43 2.08; Co(s) 0.54 0.56 -0.99; Si(s) -1.09 -1.09 -0.12; Co(s) -1.96 1.11 -0.09; Co(s) 1.11 -1.93 -0.10; Si(s) 2.02 2.09 0.01; H(l) -0.99 1.34 1.18; H(l) 1.31 -1.03 1.18; H(l) 1.21 3.30 1.12"}}, "doubts": ["Some of these results are doubtful; see the notes after them."], "notes_on_the_results": {"doubts": ["CoCl* has a moment, but r²SCAN+rVV10 would make the whole slab a magnet. So that method ran without spin, and its energy includes rev-vdW-DF2's change with spin, of -0.00 eV.", "CoCl* had the program's warning on its electronic state: cancelled moments.", "CoCl* on the clean face has a moment, but r²SCAN+rVV10 would make the whole slab a magnet. So that method ran without spin, and its energy includes rev-vdW-DF2's change with spin, of -0.07 eV.", "The top has a moment, but r²SCAN+rVV10 would make the whole slab a magnet. So that method ran without spin, and its energy includes rev-vdW-DF2's change with spin, of -0.31 eV.", "The clean face's top has a moment, but r²SCAN+rVV10 would make the whole slab a magnet. So that method ran without spin, and its energy includes rev-vdW-DF2's change with spin, of -0.02 eV."]}, "run_times": ["a search for a fragment's layers with the learned potential PET-MAD (124 atoms): 2,853 s on 16 vCPUs (AMD EPYC).", "anneals by molecular dynamics, and relaxations with a learned potential, and not DFT (114 atoms): 165 s on one shared H100.", "relaxations with a learned potential, and not DFT (114 atoms): 1 s on one shared H100.", "rev-vdW-DF2 relaxation of a slab in our DFT code, 4 runs (114 atoms): 75 to 258 s each on 16 vCPUs (AMD EPYC, Intel Xeon).", "rev-vdW-DF2 single point on a slab in our DFT code, with a search for lower electronic states, 4 runs (114 to 117 atoms): 105 to 481 s each on 16 vCPUs (AMD EPYC, Intel Xeon).", "a search for a fragment's poses with the learned potential PET-MAD (99 atoms): 795 s on 16 vCPUs (AMD EPYC).", "a search for a step's saddles with the learned potential PET-MAD, 2 runs (99 to 117 atoms): 1,313 to 1,539 s each on 16 vCPUs (AMD EPYC, Intel Xeon).", "a search for a fragment's poses among spectators with the learned potential PET-MAD (117 atoms): 805 s on 16 vCPUs (Intel Xeon).", "rev-vdW-DF2 search for a saddle and its ends in our DFT code, with the learned potential PET-MAD choosing the steps (117 atoms): 3,390 s on 16 vCPUs (AMD EPYC).", "r²SCAN+rVV10 single point on a slab in our DFT code, with a search for lower electronic states, 2 runs (114 to 117 atoms): 134 to 169 s each on 16 vCPUs (AMD EPYC).", "optB88-vdW single point on a slab in our DFT code, with a search for lower electronic states (114 atoms): 101 s on 16 vCPUs (Intel Xeon).", "RPBE single point on a slab in our DFT code, with a search for lower electronic states (114 atoms): 136 s on 16 vCPUs (Intel Xeon).", "rev-vdW-DF2 single point on a slab in our DFT code, with a search for lower electronic states (117 atoms): 379 s on 32 vCPUs (AMD EPYC).", "optB88-vdW single point on a slab in our DFT code, with a search for lower electronic states (117 atoms): 1,486 s on 32 vCPUs (Intel Xeon).", "RPBE single point on a slab in our DFT code, with a search for lower electronic states (117 atoms): 480 s on 32 vCPUs (AMD EPYC).", "rev-vdW-DF2 force constants of an adsorbate by finite differences in our DFT code (117 atoms): 1,103 s on 16 vCPUs (Intel Xeon)."]}